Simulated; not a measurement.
{"formula": "CuAuGa2Te4", "space_group": "I-4", "property": "piezoelectric response", "method": {"name": "r²SCAN+rVV10, from the Berry phases and stresses of strained cells, the Born charges and the vibrations at Γ, at 0 K, with the response to a field in r²SCAN", "program": "dft", "known_error": "In our tests of r²SCAN on three crystals like wurtzite, d₃₃ was 2 to 20% from the measured one, and a soft crystal's coefficients, or those whose electrons' and atoms' parts largely cancel, can be much further off."}, "notes": ["The coefficients are the independent ones of one domain, in Voigt's notation, with x along a and y in the plane of a and b. e is for a held strain, and d for a free crystal. Both change sign in the inverted crystal.", "The remaining notes are on the crystal's structure and ground state.", "The ground state's two gaps alone don't show whether spin–orbit coupling has inverted the bands.", "r²SCAN+rVV10 puts Cu's and Ag's filled d levels too high, so such a compound's gap is typically 0.6 to 1.1 eV too narrow, and can close.", "With spin–orbit coupling a gap in r²SCAN+rVV10 is usually too narrow, unless the bands are inverted, so it needn't be nearer the real one than the gap without."], "caution": "Some of these results are doubtful; see the notes after them.", "values": {"largest_longitudinal_e_C_per_m2": 0.09, "largest_longitudinal_d_pC_per_N": 1.5, "largest_shear_d_pC_per_N": 3.8, "size_of_hydrostatic_d_pC_per_N": 0.0, "largest_longitudinal_g_mV_m_per_N": 10.8, "largest_thickness_coupling_k2_percent": 0.1, "largest_shear_thickness_coupling_k2_percent": 0.2, "largest_clamped_film_e31f_C_per_m2": 0.11, "largest_harvesting_figure_GPa": 0.09, "e_C_per_m2": {"e14": 0.02, "e15": 0.07, "e31": 0.04, "e36": 0.1}, "d_pC_per_N": {"d14": 0.7, "d15": 2.1, "d31": 1.1, "d36": 3.1}, "elastic_constants_GPa": {"C11": 78.3, "C12": 47.2, "C13": 47.6, "C33": 76.9, "C44": 32.2, "C66": 33.4, "C16": 0.2}}, "structure": {"cell": {"a": 6.107, "c": 12.09}, "sites": [["Cu", "2a", 0, 0, 0], ["Au", "2c", 0, 0.5, 0.25], ["Ga", "2b", 0, 0, 0.5], ["Ga", "2d", 0, 0.5, 0.75], ["Te", "8g", 0.2388, 0.2494, 0.8797]], "relaxed_in": "r²SCAN+rVV10", "starting_structure": "a calculated one from the Open Quantum Materials Database"}, "ground_state": {"method": "r²SCAN+rVV10", "program": "dft", "energy_above_hull_meV_per_atom": 22, "magnetic_order": "none"}, "notes_on_the_results": {"notes": ["The longitudinal e is largest in size along (x, y, z) = (−0.28, 0.77, 0.58), at −0.09 C/m². Of that, −0.55 comes from the electrons with the atoms held, and +0.46 from the atoms' shifts.", "A plate's most nearly longitudinal thickness vibration has a coupling k² of up to 0.1%, with the plate's normal along (x, y, z) = (−0.25, 0.79, 0.56). Along it, the static permittivity with the cell held is 15.8, and the stiffness against stretching is 95 GPa. A shear thickness vibration's k² is up to 0.2%, with the normal along (x, y, z) = (0.32, 0.66, 0.68). Its motion is along (x, y, z) = (0.93, −0.27, −0.25), with an e of 0.08 C/m² in size and a stiffness at zero field of 27.9 GPa. The static permittivity along that normal is 15.8.", "In a film that its substrate holds in the plane, the transverse coefficient e₃₁,f, which is the charge on its faces for a stretch in the plane, is up to 0.11 C/m² in size, with the film's normal along (x, y, z) = (0.75, 0.33, 0.58). With that normal, e₃₁,f is −0.11 C/m² for a stretch along (x, y, z) = (−0.63, 0.64, 0.44), against −0.04 for one across that. Of the −0.11, −0.39 comes from the electrons with the atoms held, and +0.28 from the atoms' shifts. The harvesting figure e₃₁,f²/ε is up to 0.09 GPa, with the normal along (x, y, z) = (0.75, 0.33, 0.58), where the film's relative permittivity is 15.8.", "In size, the largest longitudinal d is 1.5 pC/N, along (x, y, z) = (−0.24, 0.78, 0.58). The largest voltage coefficient g of a plate with electrodes on its faces, which is d over the free crystal's permittivity, both along its normal, is 10.8 mV m/N, along (x, y, z) = (−0.24, 0.78, 0.58). The largest shear coefficient of any cut is 3.8 pC/N in size, with the field along c, and the shear in the plane normal to the field. The crystal isn't polar, so an equal pressure on all sides gives no polarisation.", "The electrons' and the atoms' parts largely cancel, so e and the figures that follow from it are rough.", "A run warned that its k-mesh is coarse for the Berry phase, since the states at two neighbouring points overlap by only 0.75. So e and the figures that follow from it may be off, by an amount that we haven't tested.", "Spin–orbit coupling may invert the bands, and these values, which leave it out, could then be far off."]}, "run_times": {"this_property": ["r²SCAN+rVV10 finite-difference Γ-point phonons with their ground state (8 atoms, 200 k-points): 1.8 min on 16 vCPUs (AMD EPYC).", "r²SCAN DFPT permittivity and Born charges with their ground state (8 atoms, 200 k-points, further k-points of its own for the field's response): 1.8 min on 16 vCPUs (AMD EPYC).", "r²SCAN+rVV10 single point with Berry-phase polarisation, 5 runs (8 atoms, 8×8×8 k-mesh): 7 to 24 s each on 16 vCPUs (AMD EPYC), summing to 79 s.", "Together these used 80 vCPU-minutes."]}}